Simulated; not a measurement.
{"fragment": "CH3I", "formula": "CH3I", "face": "Mo₅Si₃(110)", "about": "Part of a network of reactions for the thermal atomic layer deposition of Mo5Si3 on itself. The slab was cut from the crystal at rev-vdW-DF2's lattice (a = 9.661, c = 4.905 Å), and is 6.8 Å thick, with its lowest 39% of atoms held and Si outermost. In rev-vdW-DF2 it had the lowest surface energy of 18 endings of 3 low-index faces that aren't polar, each in its smallest cell, at chemical potentials midway between those of the film's equilibria with its two neighbouring solids. In rev-vdW-DF2's tests of this slab with Cl, CO and an adatom, a finer k-mesh than the energies' moved an energy of adsorption by up to 0.01 eV (0.7%), a wider cell (where the site was the same) by 0.010 eV (0.5%), and more held layers by 0.11 eV (5.8%), where the percentages are of those energies' mean size.", "method": "Plane-wave PAW DFT. rev-vdW-DF2 made the structures and vibrations, from starts that learned potentials proposed, and r²SCAN+rVV10, optB88-vdW and RPBE are single points on those structures. optB88-vdW is close kin to rev-vdW-DF2, so their agreement shows little, and RPBE has no dispersion, so it binds large fragments too weakly. A star marks what is adsorbed. Each fragment is alone in its cell on a clean face, where a film that grows is crowded and rough. Energies are electronic, with no zero-point energy unless they say so. The slab is Mo30Si24, with its lowest 21 atoms held, in a cell of 1.01 nm² by 22.5 Å, with a dipole correction. Its k-mesh is 2×2 shifted for structures and 3×3 for energies, which are extrapolated from a Gaussian smearing of 0.2 eV. Each energy had a search for lower electronic states. rev-vdW-DF2's also tested for a magnet, and the other methods have spin only where it found one. Free molecules and solids were relaxed in rev-vdW-DF2 too, in cells and meshes of their own, and each method has one cutoff for them and the slab. Atoms count as bonded within 1.22 times the sum of their covalent radii plus 0.1 Å, and hollows of different stacking aren't told apart. Wavenumbers are with the slab held still, so by the reduced mass the stretch of a bond to one of its atoms is too low, by up to about half where that atom is much the lighter.", "search": "The learned potential PET-MAD relaxed 40 starts, which were made by docking it at random sites. It then tried 16 changes to the lowest. Another learned potential relaxed 96 more starts. DFT relaxed 5 of the proposed structures.", "known_errors": ["Against 9 binding energies of H, O and small molecules on Ru, Rh and Ir, derived from measurements, the mean absolute error was 0.33 eV (29% of the mean size) in rev-vdW-DF2, 0.49 (43%) in r²SCAN+rVV10, 0.33 (29%) in optB88-vdW and 0.29 (25%) in RPBE. In rev-vdW-DF2, all of them were too strong. RPBE's error is mostly that of NH₃ and two alkanes, which it binds too weakly or not at all. In rev-vdW-DF2, 7 differences between them of over 0.2 eV (0.61 on average) were 25% off, and 100% had the right sign. So rev-vdW-DF2 missed our pass mark (0.2 eV and 25%, with differences under 50% off and 85% right in sign). Trends between faces are barely tested. No measured case had a halogen, a precursor or a large ligand, or was on Mo or a compound.", "A random 75 early fragments were searched again, about three times as hard and from another seed. In rev-vdW-DF2 that found a state over 0.1 eV lower (3% of a mean formation energy) in 6 of them, by at most 0.8 eV. The larger ones among them had had about 50 to 65 starts on PET-MAD, where later ones have 112."], "adsorption_energy_eV": {"reaction": "CH3I(g) → CH3I*", "rev-vdW-DF2": -0.91, "r²SCAN+rVV10": -1.01, "optB88-vdW": -0.9, "RPBE": -0.12, "range": "0.89 eV, 121% of their mean size (0.11 eV without RPBE)", "signs": "agree"}, "formation_energy_eV": {"reaction": "CH4(g) + HI(g) → CH3I* + H2(g)", "rev-vdW-DF2": -0.25, "r²SCAN+rVV10": -0.27, "optB88-vdW": -0.27, "RPBE": 0.61, "range": "0.88 eV, 251% of their mean size (0.02 eV without RPBE)", "signs": "differ, but only by RPBE's"}, "desorption": {"about": "Whole, by detailed balance with an ideal gas, assuming that every collision sticks with no barrier, on 15 sites a nm². It may react sooner. The adsorbate's atoms vibrate harmonically on a rigid slab, with imaginary modes and those under 50 cm⁻¹ raised to that, which understates the entropy of what is loosely bound.", "°C": [200, 300, 400], "rev-vdW-DF2_zero_point_change_on_adsorbing_eV": 0.01, "free_energy_of_adsorption_at_10_Pa_eV": {"rev-vdW-DF2": [0.24, 0.47, 0.69], "r²SCAN+rVV10": [0.15, 0.37, 0.6], "optB88-vdW": [0.26, 0.48, 0.71]}, "log10_rate_constant_per_s": {"rev-vdW-DF2": [6.4, 7.9, 8.9], "r²SCAN+rVV10": [5.4, 7.1, 8.2], "optB88-vdW": [6.6, 8.0, 9.1], "range": [1.2, 0.9, 0.9]}, "unbound_at_this_structure_or_too_weakly_bound_for_a_rate_in": ["RPBE"]}, "in_rev-vdW-DF2": {"bonded": "I to 2 Mo", "bonds_to_the_slab_Å": {"I5–Mo(s)": [2.79, 2.79]}, "own_bonds_Å": {"C1–H2": 1.09, "C1–H3": 1.09, "C1–H4": 1.09, "C1–I5": 2.21}, "bader_charge_e": 0.08, "bader_charges_e": {"C1": -0.19, "H2": 0.07, "H3": 0.07, "H4": 0.05, "I5": 0.09}, "work_function_eV": {"clean": 4.92, "with_it": 4.0}, "d_band_centre_of_the_bonded_atoms_when_clean_eV": -0.32, "largest_move_of_a_slab_atom_Å": 0.12, "wavenumbers_cm-1": "47 64 77 98 110 137 415 814 815 1174 1389 1390 2969 3092 3100", "structure_Å": "C1 0.00 0.00 2.55; H2 -0.99 -0.34 2.24; H3 0.23 1.01 2.20; H4 0.18 -0.13 3.62; I5 1.44 -1.34 1.53; Mo(s) 2.21 -0.19 -0.89; Mo(s) 0.35 -2.20 -0.89"}, "run_times": ["a search for a fragment's poses with the learned potential PET-MAD (59 atoms): 162 s on 16 vCPUs (AMD EPYC).", "relaxations with a learned potential, and not DFT (59 atoms): 16 s on one shared H100.", "rev-vdW-DF2 relaxation of a slab, 6 runs (54 to 59 atoms): 20 to 239 s each on 16 vCPUs (AMD EPYC, Intel Xeon).", "rev-vdW-DF2 single point on a slab, with a search for lower electronic states, 3 runs (54 to 59 atoms): 14 to 517 s each on 16 vCPUs (AMD EPYC, Intel Xeon).", "r²SCAN+rVV10 single point on a slab, with a search for lower electronic states, 2 runs (54 to 59 atoms): 105 to 202 s each on 16 vCPUs (Intel Xeon).", "optB88-vdW single point on a slab, with a search for lower electronic states, 2 runs (54 to 59 atoms): 19 to 25 s each on 16 vCPUs (AMD EPYC).", "RPBE single point on a slab, with a search for lower electronic states, 2 runs (54 to 59 atoms): 16 to 19 s each on 16 vCPUs (AMD EPYC).", "rev-vdW-DF2 force constants of an adsorbate by finite differences in the DFT code (59 atoms): 402 s on 16 vCPUs (Intel Xeon)."]}